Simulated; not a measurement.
{"formula": "MgZrGaAl", "space_group": "Pmmm", "property": "optical response and colour of a metal", "method": {"name": "r²SCAN", "program": "dft", "known_error": "In our tests on 21 metals, its reflectance near 633 nm missed the measured one by 4 percentage points in the median, but by 19 to 28 in copper, TiN and AuAl₂, and in an earlier test by 38 in VN."}, "notes": ["The spectrum is that of independent particles, without local fields or spin–orbit coupling. The free electrons' damping isn't calculated, but taken as 0.1 eV. The transitions between bands are smeared by 0.1 eV, and their lifetimes, which would smooth peaks and dips, are left out.", "A reflectance is a flat surface's at normal incidence, and the colour is that of its mirror reflection in daylight. They and ε are means over polarisations. The film is free-standing and has that mean ε, and the sunlight is AM1.5G. The sphere is far smaller than the wavelength, and a value for a range is a mean over photon energy.", "The lowest plasmon is taken as the first energy at which ε₁ rises through zero with an ε₂ under 2, or under 5 if that zero is sharp. The strongest peak of energy loss can lie far higher. Over 8 eV ε₁ often grazes zero, so the plasmon can be many eV wide, and another zero could have counted. Its energy hasn't been tested against measurement."], "values": {"unscreened_plasma_energy_of_free_electrons_eV": 5.15, "least_unscreened_plasma_energy_over_polarisations_eV": 4.87, "polarisation_of_plasmon_and_onset": "along a", "lowest_plasmon_eV": 15.09, "interband_onset_eV": null, "reflectance_percent": {"450 nm": 53, "550 nm": 54, "633 nm": 50, "650 nm": 50}, "permittivity_at_633_nm": {"ε1": 7.4, "ε2": 20}, "interband_ε2": {"0.5 eV": 19, "0.75 eV": 19, "1 eV": 18, "1.25 eV": 16, "1.5 eV": 17, "2 eV": 20, "3 eV": 18, "5 eV": 11}, "colour_CIELAB": {"L*": 78, "a*": -2, "b*": 0, "C*": 2}, "sunlight_absorbed_by_an_opaque_piece_percent": 45, "daylight_through_a_10_nm_film_percent": 20, "width_of_hyperbolic_range_eV": 0.0, "absorption_of_a_small_sphere_in_water_um2_per_um3": {"400 to 700 nm": 12, "700 to 1350 nm": 6.4}, "mean_interband_ε2_from_800_to_2500_nm": 18}, "structure": {"cell": {"a": 4.065, "b": 4.202, "c": 4.216}, "sites": [["Mg", "1a", 0, 0, 0], ["Zr", "1g", 0, 0.5, 0.5], ["Ga", "1f", 0.5, 0.5, 0], ["Al", "1d", 0.5, 0, 0.5]], "relaxed_in": "r²SCAN", "starting_structure": "a calculated one from the Alexandria database"}, "ground_state": {"method": "r²SCAN", "program": "dft", "energy_above_hull_meV_per_atom": 41, "magnetic_order": "none"}, "notes_on_the_results": {"notes": ["The free electrons' plasma energy is 5.15 eV (5.5 along a, 5.1 along b and 4.9 along c). The plasmon is given for light polarised along a, where the crystal conducts best. That polarisation's ε₁ first rises through zero at 4.51 eV, but with an ε₂ of 9.0 that is too damped to count as a plasmon. The lowest zero that is sharp, or has little loss, is the plasmon at 15.09 eV.", "Up to 8 eV, the mean ε₂ of the transitions between bands has a local peak of 23 at 2.2 eV. For light polarised along a, the ε₂ of the transitions between bands is already over 1 at 0.3 eV, the lowest energy that is looked at, so no onset is given. A clear window, in which it stays under 1 just above the plasmon, is looked for only where the plasmon lies under 5 eV.", "At 633 nm, by axis, ε is −0.78 + 19i along a, 14 + 15i along b and 8.7 + 25i along c. Depending on the polarisation, it reflects 53% along a, 45% along b and 53% along c, a contrast of 9 points by the unrounded values.", "The absorption of a small sphere of it in water has no strong, clear peak between 0.5 and 5 eV, but rises to 44 μm² per μm³ by 5 eV. The sphere's plasmon needs ε₁ near −3.5 and a small ε₂.", "From 1.09 eV to 3.11 eV, ε₁ is negative for one polarisation and positive for another, and that is the widest of several such stretches. But to count as hyperbolic it has to be larger in size than ε₂ in both, and no such range is 0.05 eV wide. Within that stretch it comes nearest at 1.21 eV, where ε is −7.0 + 26i along a, 2.5 + 12i along b and 4.4 + 15i along c."]}, "run_times": {"this_property": ["r²SCAN single point with independent-particle optics (4 atoms, 810 k-points, 405-point k-mesh for the optics, 47 bands, k·p interpolation between the k-points): 30 s on 4 vCPUs (AMD EPYC)."]}}